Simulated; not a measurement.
{"formula": "Li2Ag2MgCl6", "space_group": "C2/m", "property": "spin–orbit splittings at the band edges", "method": {"name": "r²SCAN with spin–orbit coupling", "program": "dft", "known_error": "In our tests on 11 semiconductors with no atom heavier than tellurium, r²SCAN's split-off energies were typically 5% under the measured ones (in Carrier and Wei, arXiv:cond-mat/0403409), while its gaps are usually too narrow, and its spin splittings have had only one test against measurement (Sakano et al., arXiv:1205.3005)."}, "notes": ["The bands, and so the gap, were made self-consistent with spin–orbit coupling, with no atom moved.", "The crystal has an inversion, which with time reversal keeps every level twofold, so no band's spins are split.", "Coordinates of k are in the reciprocal axes of the conventional cell.", "The remaining notes are on the crystal's structure and ground state.", "r²SCAN puts Cu's and Ag's filled d levels too high, so such a compound's gap is typically 1 to 2 eV too narrow, and can close."], "values": {"r²SCAN_gap_without_the_coupling_eV": 3.55, "r²SCAN_gap_with_the_coupling_eV": 3.52, "valence_top_at": "near k = (0.11, 1, 0.04)", "conduction_bottom_at": "Γ", "valence_spin_splitting_meV": 0, "valence_spin_splitting_coefficient_α_eV_Å": 0, "conduction_spin_splitting_meV": 0, "conduction_spin_splitting_coefficient_α_eV_Å": 0}, "structure": {"cell": {"a": 6.43, "b": 11.056, "c": 6.694, "beta": 108.09}, "sites": [["Li", "4g", 0, 0.3318, 0], ["Ag", "4h", 0, 0.1672, 0.5], ["Mg", "2a", 0, 0, 0], ["Cl", "4i", 0.2531, 0, 0.7839], ["Cl", "8j", 0.2304, 0.1648, 0.2232]], "relaxed_in": "r²SCAN", "starting_structure": "a calculated one from the Alexandria database"}, "ground_state": {"method": "r²SCAN", "program": "dft", "energy_above_hull_meV_per_atom": 21, "magnetic_order": "none"}, "notes_on_the_results": {"notes": ["Without the coupling, neither edge is a threefold level that lies clear of the other bands, so no split-off energy is given."]}, "run_times": {"this_property": ["r²SCAN+SOC single point with band energies (11 atoms, 36 k-points, with a search for the band edges over many further k-points): 10 s on 16 vCPUs (AMD EPYC)."]}}